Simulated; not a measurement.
{"formula": "MgV2O6", "space_group": "C2/m", "property": "point defect", "of": {"defect": "Li on Mg's site"}, "method": {"name": "HSE06 supercell at one k-point, with the atoms held where r²SCAN left them after a search in PBEsol, and corrected for its size", "program": "VASP 6.6.1, with our DFT code for the band gap and the permittivities, and pydefect 0.10.1 for the correction", "known_error": "Only two deep acceptors' levels were checked, which were 0.06 and 0.13 eV deeper than measured."}, "notes": ["Charges from +3 to −1 were calculated, in a supercell of 72 atoms whose images lie 9.7 Å apart. There, at one mean-value k-point, away from Γ, VASP relaxed 19 defect structures with PBEsol, and then, with r²SCAN, the best at each charge that the defect held. A relaxation stops, often at its first step in the second functional, once it is predicted to gain under 4 meV more in the first or 8 meV in the second, and that gain is counted. One that runs out of steps may have up to 50 meV left. The size correction (after Kumagai and Oba) uses a static permittivity of 8.1 to 19.4 by axis.", "VASP then ran HSE06 on six of the defect's structures and on the perfect cell, with the atoms held. Those are the states that were stable in r²SCAN or might become so, and the hybrid hasn't tested any other charge. The valence-band top is the perfect cell's highest level, moved by r²SCAN's step from its k-point to the true top, and the gap of 4.2 eV is HSE06's by our DFT code.", "This Li has no valence electron left to give once the defect's charge is −1, so at +3 the further holes are on the host's atoms, some of which may have formed a new bond. Only the nearest neighbours are listed, so longer bonds may be left out.", "The remaining notes are on the crystal's structure and ground state.", "A real form can lie above another if it is made at high pressure or temperature. DFT can also misrank two forms, as r²SCAN puts rutile above anatase, and hcp Co above bcc.", "In our tests on thirteen oxides of pentavalent V, the gap in r²SCAN was from 13% narrower than the measured one to 30% wider, and more often wider."], "caution": "Some of these results are doubtful; see the notes after them.", "values": {"host_band_gap_eV": 4.16, "stable_charges": null, "transition_levels": [{"charges": "+3/+2", "above_valence_band_eV": 0.14, "below_conduction_band_eV": 4.02}, {"charges": "+2/-1", "above_valence_band_eV": null, "below_conduction_band_eV": null}]}, "structure": {"cell": {"a": 9.327, "b": 3.439, "c": 6.784, "beta": 111.58}, "sites": [["Mg", "2a", 0, 0, 0], ["V", "4i", 0.1952, 0, 0.6596], ["O", "4i", 0.0416, 0, 0.7267], ["O", "4i", 0.3085, 0, 0.4364], ["O", "4i", 0.3488, 0, 0.8853]], "relaxed_in": "r²SCAN", "starting_structure": "a measured one from the Crystallography Open Database"}, "ground_state": {"method": "r²SCAN", "program": "our DFT code", "energy_above_hull_meV_per_atom": 13, "magnetic_order": "none"}, "notes_on_the_results": {"notes": ["The study in r²SCAN has these doubts. The closed shell at a charge of +1 came out unstable beside a stable open one, from whose structure it wasn't started. So a lower form or spin of it may have been missed, and its energy and levels aren't settled. The hybrid ran only on its structures, so a level beside a charge of +1 isn't settled here either.", "As the Fermi level rises through the gap, the defect's charge seems to go from +3 to +2, then −1. (+3/+2) lies 0.14 eV above the valence-band top and 4.02 eV below the conduction-band bottom. (+2/−1) isn't settled, and came out 1.31 eV above the valence-band top and 2.85 eV below the conduction-band bottom. It takes more than one electron at once (negative U), and there the charge +1 lies 0.40 eV higher and 0 lies 0.56 eV higher.", "Counting from the valence-band top, the study from r²SCAN's energies, in the same gap, has (+3/+2) at 0.04 eV; (+2/−1) at 1.20 eV. Not all of that study's levels are settled.", "At a charge of −1, it has 4 O at 1.99 to 2.17 Å, where Mg had 6 O at 2.03 to 2.18 Å. At a charge of +2, with one unpaired electron and 86% of the atoms' spin on two O, it has 4 O at 1.86 to 2.21 Å, where Mg had 6 O at 2.03 to 2.18 Å, and lies 0.7 Å off the site, and one O atom has moved 2.5 Å off its site. At a charge of +3, it has 3 O at 1.89 to 1.99 Å, where Mg had 6 O at 2.03 to 2.18 Å, and lies 0.5 Å off the site, and one O atom has moved 2.0 Å off its site.", "At a charge of +3, HSE06 leaves a force of 1.4 eV/Å, net of any in the perfect cell, on an atom, so that state might gain up to some tenths of an eV by relaxing.", "That near the valence-band top, and at so high a charge, (+3/+2) may not lie in the gap at all, given the error of the correction for the cell's size.", "In the study in r²SCAN, the last hole at a charge of +3 is bound hardly more deeply, if at all, than one that traps itself in the perfect crystal, which gains 0.46 eV with its self-interaction avoided. So it may belong or pass to the host, and that charge may not be stable. In such a compound of V, HSE06's gap may be too wide as well as too narrow, and the levels' depths err with it.", "The remaining notes are on the crystal's structure and ground state.", "The crystal lies 13 meV per atom above another structure of this formula, one built by analogy with a form of NiV₂O₆, in space group C2/c."]}, "run_times": {"this_property": ["Our DFT code, r²SCAN single point (9 atoms, 108 k-points): 7 s on 4 vCPUs (AMD EPYC).", "Our DFT code, HSE06 single point with band energies (9 atoms, 108 k-points, bands at 6 k-points): 45 s on 16 vCPUs (AMD EPYC).", "Our DFT code, r²SCAN single point with band energies (9 atoms, 240 k-points, bands at 4 k-points): 8 s on 4 vCPUs (AMD EPYC).", "Our DFT code, r²SCAN DFPT Γ-point phonons, permittivity and Born charges with their ground state (9 atoms, 108 k-points, 108-point k-mesh for the density and further k-points of its own for the field's response): 13 s on 16 vCPUs (AMD EPYC).", "pydefect, finite-size charge corrections, 33 runs: 2 to 5 s each on 4 vCPUs, summing to 79 s.", "Its runs, timed or not, include those on the perfect crystal, and the semilocal search for the defect's structures."]}}